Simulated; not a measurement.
{"formula": "FeSnF4", "space_group": "P-1", "property": "effective masses", "method": {"name": "r²SCAN+U without spin–orbit coupling or phonons, as the bare bands' conductivity masses, averaged over each edge's carriers at 300 K", "program": "The DFT code and BoltzTraP2 26.3.1"}, "notes": ["A carrier's mass is the harmonic mean over directions.", "The distance to the next band is the least at one k-point, among the states within 0.1 eV of the edge.", "Spin–orbit coupling on its heavy atoms can change the masses markedly.", "The moments are held in their order, which a real crystal may have lost at 300 K. Another order, even of nearly the same energy, can halve or double a heavy mass.", "Values are capped at 50 mₑ. A heavier mass is only rough, and the interpolation's noise can make it far too light.", "These masses can depend strongly on the U, and with the same U two codes differed by a quarter in one of our tests. Real carriers in such a crystal may hop as small polarons, which are left out.", "The remaining notes are on the crystal's structure and ground state.", "In our tests on five chlorides and bromides, the gap in r²SCAN with a U was up to 1.5 eV too narrow. We have tested no fluoride, whose gap may be several eV too narrow.", "r²SCAN+U can choose the wrong magnetic order, or give one to a crystal that really has none."], "caution": "Some of these results are doubtful; see the notes after them.", "values": {"electron_mass_mₑ": 0.65, "electron_masses_by_direction_mₑ": {"at 4° from c": 0.5, "at 26° from [110]": 0.75, "at 13° from [1−10]": 0.79}, "electron_density_of_states_mass_mₑ": 0.65, "effective_density_of_conduction_states_at_300_K_per_cm3": 1.3e+19, "distance_to_the_next_conduction_band_of_its_spin_eV": 0.5, "hole_mass_mₑ": 45, "hole_masses_by_direction_mₑ": {"at 4° from [1−10]": 18, "at 12° from [111]": "over 50", "at 18° from the normal to the ab plane": "over 50"}, "hole_density_of_states_mass_mₑ": 21, "effective_density_of_valence_states_at_300_K_per_cm3": 2.3e+21, "distance_to_the_next_valence_band_of_its_spin_eV": 0.06}, "structure": {"cell": {"a": 5.11, "b": 5.433, "c": 6.808, "alpha": 71.26, "beta": 69.96, "gamma": 89.39}, "sites": [["Fe", "1a", 0, 0, 0], ["Fe", "1e", 0.5, 0.5, 0], ["Sn", "2i", 0.2339, 0.7371, 0.5365], ["F", "2i", 0.017, 0.9805, 0.3141], ["F", "2i", 0.1756, 0.4656, 0.3169], ["F", "2i", 0.2311, 0.349, 0.873], ["F", "2i", 0.3699, 0.8368, 0.8727]], "relaxed_in": "r²SCAN+U (U = 2.5 eV on Fe)", "starting_structure": "a calculated one from the Alexandria database"}, "ground_state": {"method": "r²SCAN+U", "program": "dft", "energy_above_hull_meV_per_atom": 17, "magnetic_order": "antiferromagnetic"}, "notes_on_the_results": {"notes": ["Holes: 17.7 mₑ at 4° from [1−10], 120 at 12° from [111] and 400 at 18° from the normal to the ab plane, with a harmonic mean of 44.6. Their density-of-states mass, with all bands and valleys, is 20.5 mₑ. At the edge's own wavevector, the next band of its spin lies 0.12 eV lower. Among the states within 0.1 eV of the edge, that vertical distance falls to about 0.06 eV.", "The magnetic cell is twice as large as the crystal's primitive cell. That folds the bands, so the next band can be the same one, brought from another wavevector."], "on_the_method": {"known_error": "We have no test on magnets or on bands as narrow as its holes', whose masses depend strongly on the functional and the U, and whose real carriers often hop as small polarons."}}, "run_times": {"this_property": ["r²SCAN+U single point with band energies, 6 runs (24 atoms, 144 k-points, spin-polarised): from 32 s (bands at 1 k-point) to 1.8 min (bands at 320 k-points) on 16 vCPUs (AMD EPYC), summing to 6.5 min.", "BoltzTraP2, band interpolation and Boltzmann transport (24 atoms, 8 bands, 591 irreducible k-points): 7 s on 4 vCPUs (Intel Xeon).", "Together these used 1.7 vCPU-hours."]}}